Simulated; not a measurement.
{"formula": "Nd2InGe2", "space_group": "P4/mbm", "property": "electric field gradients and quadrupole couplings", "method": {"name": "r²SCAN", "program": "our DFT code", "known_error": "In our tests on 74 crystals, 83 quadrupole couplings of various elements lay typically 10% from the measured ones, and within 25% four times in five, though small ones can be far off."}, "notes": ["The gradients are for atoms at rest. Vzz is the tensor's principal value of largest size. A coupling is the size of eQVzz/h, for the isotope's tabulated quadrupole moment Q (Stone, IAEA, INDC(NDS)-0833, 2021).", "Spin–orbit coupling is left out, which can move the gradients at and beside In. In our tests it moved some heavy elements' by next to nothing, and Bi's in Bi₂Se₃ by over half.", "In our tests on five metals of lanthanides with 4f in the core, each relaxed in both codes, our DFT code's and VASP's gradients at atoms other than the lanthanide and Pt differed by up to a quarter, and small ones and their asymmetries by more.", "Any hyperfine field from the 4f moments of Nd is left out.", "The remaining notes are on the crystal's structure and ground state.", "Nd is calculated as trivalent, with its 4f electrons held in the core, so their moment and levels are left out. Its PAW file is pslibrary's, regenerated with an added f projector that was set by agreement with VASP."], "caution": "Some of these results are doubtful; see the notes after them.", "structure": {"cell": {"a": 7.553, "c": 4.349}, "sites": [["Nd", "4g", 0.1801, 0.6801, 0], ["In", "2b", 0, 0, 0.5], ["Ge", "4h", 0.3826, 0.8826, 0.5]], "relaxed_in": "r²SCAN", "starting_structure": "a measured one from the Crystallography Open Database"}, "values": {"sites": {"Nd": {"Vzz_1e21_V_per_m2": null}, "In": {"Vzz_1e21_V_per_m2": -8.87, "asymmetry": 0.0, "Vzz_axis": "along c", "isotope": "115In", "quadrupole_coupling_size_MHz": 165, "highest_NQR_line_MHz": 27.6}, "Ge": {"Vzz_1e21_V_per_m2": -11.0, "asymmetry": 0.09, "isotope": "73Ge", "quadrupole_coupling_size_MHz": 52.3, "highest_NQR_line_MHz": 8.7}}}, "ground_state": {"method": "r²SCAN", "program": "our DFT code", "energy_above_hull_meV_per_atom": 0, "magnetic_order_without_4f_moments": "none"}, "notes_on_the_results": {"notes": ["In 10²¹ V/m², Vzz comes out as +9.59 (asymmetry 0.41) at Nd. That isn't given as a value, since the 4f electrons are frozen as a round shell, which leaves out their own gradient.", "By Löwdin's projections, In's p orbital along the axis of Vzz holds 0.82 electrons, and the two across it 0.60 each on average. These counts move charge from anions to cations, so they compare only between sites with like neighbours, and to about 0.03 electron. In our tests such counts followed large changes of a gradient, but not always those of about 10%.", "At Ge, a coarser mesh of k-points may change the gradient by up to a quarter, or by 0.04 × 10²¹ V/m² where it is small."]}, "run_times": {"this_property": ["Our DFT code, r²SCAN single point with electric field gradients (10 atoms, 1,620 k-points): 13 s on 16 vCPUs (AMD EPYC).", "Our DFT code, r²SCAN single point with electric field gradients (10 atoms, 720 k-points): 31 s on 4 vCPUs (AMD EPYC).", "Our DFT code, r²SCAN single point (10 atoms, 350 k-points): 23 s on 4 vCPUs (AMD EPYC).", "Together these used 7.1 vCPU-minutes."]}}